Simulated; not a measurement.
{"formula": "SmCo4B", "space_group": "P6/mmm", "property": "optical response and colour of a metal", "method": {"name": "r²SCAN", "program": "our DFT code", "known_error": "In our tests on 21 metals, its reflectance near 633 nm missed the measured one by 4 percentage points in the median, but by 19 to 28 in copper, TiN and AuAl₂, and in an earlier test by 38 in VN."}, "notes": ["The spectrum is that of independent particles, without local fields or spin–orbit coupling. The free electrons' damping isn't calculated, but taken as 0.1 eV. The transitions between bands are smeared by 0.1 eV, and their lifetimes, which would smooth peaks and dips, are left out.", "A reflectance is a flat surface's at normal incidence, and the colour is that of its mirror reflection in daylight. They and ε are means over polarisations. The film is free-standing and has that mean ε, and the sunlight is AM1.5G. The sphere is far smaller than the wavelength, and a value for a range is a mean over photon energy.", "These are the figures of the magnetic order that is given, and can change much with that order. The plasma energy and colour can be far off if the moments are false. Its magnetic order, with its orbitals, has less symmetry than the structure, and so adds to any difference between polarisations. Domains, or warmth, would average that part out. The 4f electrons of Sm are held in the core, so every transition from or to them is missing.", "The lowest plasmon is taken as the first energy at which ε₁ rises through zero with an ε₂ under 2, or under 5 if that zero is sharp. The strongest peak of energy loss can lie far higher. Over 8 eV ε₁ often grazes zero, so the plasmon can be many eV wide, and another zero could have counted. Its energy hasn't been tested against measurement.", "The remaining notes are on the crystal's structure and ground state.", "Sm is calculated as trivalent, with its 4f electrons held in the core, so their moment and levels are left out. Its PAW file is pslibrary's, regenerated with an added f projector that was set by agreement with VASP.", "r²SCAN puts the magnetic metals Cr, Fe and Co too low in energy beside many of their compounds, so one that has been made can seem unstable, most of all where that element is among its competing phases.", "r²SCAN can give a metal moments that are too large, or that the real one lacks, and can choose the wrong order."], "caution": "The crystal's structure or ground state is in some doubt; see the notes after the results.", "values": {"unscreened_plasma_energy_of_free_electrons_eV": 3.14, "least_unscreened_plasma_energy_over_polarisations_eV": 2.69, "polarisation_of_plasmon_and_onset": "along c", "lowest_plasmon_eV": 15.27, "interband_onset_eV": null, "reflectance_percent": {"450 nm": 54, "550 nm": 57, "633 nm": 60, "650 nm": 61}, "permittivity_at_633_nm": {"ε1": -4.6, "ε2": 23}, "interband_ε2": {"0.5 eV": 81, "0.75 eV": 57, "1 eV": 46, "1.25 eV": 34, "1.5 eV": 31, "2 eV": 22, "3 eV": 15, "5 eV": 7.1}, "plasmonic_quality_−ε1/ε2_at_633_nm": 0.2, "colour_CIELAB": {"L*": 80, "a*": 1, "b*": 3, "C*": 3}, "sunlight_absorbed_by_an_opaque_piece_percent": 39, "daylight_through_a_10_nm_film_percent": 21, "width_of_hyperbolic_range_eV": 0.0, "absorption_of_a_small_sphere_in_water_um2_per_um3": {"400 to 700 nm": 15, "700 to 1350 nm": 4.3}, "mean_interband_ε2_from_800_to_2500_nm": 47}, "structure": {"cell": {"a": 5.067, "c": 6.77}, "sites": [["Sm", "1a", 0, 0, 0], ["Sm", "1b", 0, 0, 0.5], ["Co", "2c", "1/3", "2/3", 0], ["Co", "6i", 0.5, 0, 0.2867], ["B", "2d", "1/3", "2/3", 0.5]], "relaxed_in": "r²SCAN", "starting_structure": "a calculated one from the Materials Project"}, "ground_state": {"method": "r²SCAN", "program": "our DFT code", "energy_above_hull_meV_per_atom": 60, "magnetic_order_without_4f_moments": "ferromagnetic", "kind_of_order_is_decided_in_this_method": false}, "notes_on_the_results": {"notes": ["The free electrons' plasma energy is 3.14 eV (2.7 across c and 3.8 along c). The plasmon is given for light polarised along c, where the crystal conducts best. That polarisation's ε₁ first rises through zero at 9.81 eV, but with an ε₂ of 2.5 that is too damped to count as a plasmon. With such a loss a zero counts only if its width is under a fifth of its energy, and this one's width is 5.04 eV. The lowest zero that is sharp, or has little loss, is the plasmon at 15.27 eV.", "For light polarised along c, the ε₂ of the transitions between bands is already over 1 at 0.3 eV, the lowest energy that is looked at, so no onset is given. A clear window, in which it stays under 1 just above the plasmon, is looked for only where the plasmon lies under 5 eV.", "At 633 nm, depending on the polarisation, it reflects 59% across c and 61% along c, a contrast of 2 points.", "The absorption of a small sphere of it in water has no strong, clear peak between 0.5 and 5 eV, but rises to 67 μm² per μm³ by 5 eV. The sphere's plasmon needs ε₁ near −3.5 and a small ε₂.", "From 0.3 eV, the lowest energy that is looked at, to 0.90 eV, ε₁ is negative for one polarisation and positive for another, and that is the widest of several such stretches. But to count as hyperbolic it has to be larger in size than ε₂ in both, and no such range is 0.05 eV wide. Within that stretch it comes nearest at 0.37 eV, where ε is 6.1 + 114i across c and −56 + 118i along c.", "The remaining notes are on the crystal's structure and ground state.", "The magnetic order is undecided, since no other order was obtained on this structure.", "A distortion to a lower symmetry strains the crystal by up to 1.4% and shifts atoms by up to 0.03 Å, which is averaged out in the structure that is given."]}, "run_times": {"this_property": ["Our DFT code, r²SCAN single point with independent-particle optics (12 atoms, 800 k-points, 99 empty bands, spin-polarised): 35 min on 16 vCPUs (AMD EPYC)."]}}